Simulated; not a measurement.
{"formula": "Rb4OIBr", "space_group": "Cmcm", "property": "orbital make-up of the electronic states", "method": {"name": "r²SCAN+rVV10, with Löwdin's projections of the states", "program": "our DFT code", "known_error": "In our tests on 61 crystals, our DFT code and VASP agreed within 0.05 eV on a centre and 1 point on a share nine times in ten, but another choice of orbitals often changes a share by 10 to 60% of itself, and typically moves a centre by 0.1 eV, or by 0.3 for an early metal's d and 0.7 for a metal's p."}, "notes": ["Our DFT code projects the states on free atoms' orbitals, made orthogonal by Löwdin's method, and our own script averages over energy, so counts and shares are approximate.", "A shell's centre is the mean energy of the middle 80% of its filled states, over all its element's atoms, and its marks are the means around their 10% and 90% points. Its count includes its share of the bonds, so a formally empty shell has one too.", "What a shell has below the lowest energy that is counted, as in the 2s bands of N, O and F, is left out, so its count can be short.", "Energies are from the valence-band top, and states are counted down to −12 eV, or −17 for Rb 4p. A shell may have gaps between its marks, so its centre is a mean and needn't be a level. Weight in a distant band can pull a mark far out, and the centre too.", "The shares of the highest filled and the lowest empty state are means over any states that are degenerate with them. Those within 0.3 eV can differ, since a flatter band nearby can outweigh that state.", "These states are calculated without spin–orbit coupling, which would split Br 4p, I 5p and Rb 4p."], "caution": "Some of these results are doubtful; see the notes after them.", "values": {"filled_shells": {"Rb 4p": {"electrons_per_atom": 6.0, "centre_eV": -11.89, "lower_mark_eV": -12.4, "upper_mark_eV": -11.1}, "O 2p": {"electrons_per_atom": 5.4, "centre_eV": -0.58, "lower_mark_eV": -0.9, "upper_mark_eV": -0.1}, "I 5p": {"electrons_per_atom": 5.7, "centre_eV": -3.83, "lower_mark_eV": -4.1, "upper_mark_eV": -3.7}, "Br 4p": {"electrons_per_atom": 5.7, "centre_eV": -3.98, "lower_mark_eV": -4.2, "upper_mark_eV": -3.8}}, "shares_within_0.3_eV_of_the_valence_band_top_percent": {"O 2p": 92, "the rest": 8}, "shares_within_0.3_eV_of_the_conduction_band_bottom_percent": {"O 2p": 1, "I 5p": 1, "Br 4p": 1, "the rest": 97}, "shares_of_the_highest_filled_state_percent": {"O 2p": 94, "the rest": 6}, "shares_of_the_lowest_empty_state_percent": {"the rest": 100}}, "structure": {"cell": {"a": 7.681, "b": 17.624, "c": 7.69}, "sites": [["Rb", "4c", 0, 0.0939, 0.25], ["Rb", "4c", 0, 0.3973, 0.25], ["Rb", "8d", 0.25, 0.25, 0], ["O", "4c", 0, 0.2463, 0.25], ["I", "4c", 0, 0.6026, 0.25], ["Br", "4c", 0, 0.8888, 0.25]], "relaxed_in": "r²SCAN+rVV10", "starting_structure": "a calculated one from the Alexandria database"}, "ground_state": {"method": "r²SCAN+rVV10", "program": "our DFT code", "energy_above_hull_meV_per_atom": 16, "magnetic_order": "none"}, "notes_on_the_results": {"notes": ["The highest energy at which Rb 4p holds most of the states is −10.87 eV, and the next band begins 6.60 eV above that.", "The rest of the states lies in shells that aren't named, such as most elements' outer s, or in no orbital, as between the atoms. At the conduction-band bottom it is so large that the named shells are a poor description. Most metals' empty p shells aren't projected on, so their neighbours' counts and shares take in part of that weight.", "The remaining notes are on the crystal's structure and ground state.", "At its size, the gap in r²SCAN+rVV10 is typically 20 to 40% too narrow, by our tests, and can be under half the real one."]}, "run_times": {"this_property": ["Our DFT code, r²SCAN+rVV10 single point with density of states (14 atoms, 4×4×4 k-mesh, 8×8×8 k-mesh for the density of states): 92 s on 16 vCPUs (Intel Xeon)."]}}